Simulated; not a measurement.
{"formula": "Dy2O3", "space_group": "Ia-3", "property": "point defect", "of": {"defect": "interstitial Zn"}, "method": {"name": "r²SCAN supercell at one k-point, searched from several starting structures in PBEsol, corrected for its size, and set against HSE06's band edges, with the energies of the states that are stable or nearly so from a larger supercell of 160 atoms", "program": "VASP 6.6.1, with our DFT code for the band edges and the permittivity, and pydefect 0.10.1 for the correction", "known_error": "This sort of defect wasn't checked systematically, but donors' levels deeper than 0.1 eV were 0.4 eV from measured ones on average, and anion vacancies' 0.6 eV; formation energies were 0.5 eV off for Schottky and Frenkel pairs, nearly all in halides, and a like calculation of neutral oxygen vacancies was 0.8 eV off; those tests had no larger supercell."}, "notes": ["Aligned by the mean electrostatic potential, HSE06's valence-band top lies 0.71 eV below r²SCAN's, and its conduction-band bottom 0.25 eV above r²SCAN's, whose gap is 4.52 eV with the supercell's settings. The 4f electrons of Dy are held in the core, so any band edge, level or trapping that they would bring is left out. Unless it is said below, a deep level stays put while those edges move, so its depth changes by that edge's shift.", "The remaining notes are on the crystal's structure and ground state.", "Dy is calculated as trivalent, with its 4f electrons held in the core, so their moment and levels are left out. Its PAW file is pslibrary's, regenerated with an added f projector that was set by agreement with VASP.", "The gap in r²SCAN is usually too narrow, but the 4f levels that are left out, above all Pr's and Tb's, can really lie inside a wide gap, and make the real one narrower still."], "caution": "Some of these results are doubtful; see the notes after them.", "structure": {"cell": {"a": 10.598}, "sites": [["Dy", "8a", 0, 0, 0], ["Dy", "24d", 0.2825, 0, 0.25], ["O", "48e", 0.0986, 0.141, 0.6295]], "relaxed_in": "r²SCAN", "starting_structure": "a calculated one from the Materials Project"}, "values": {"host_band_gap_eV": 5.48, "stable_charges": [2, 0, -1, -2], "transition_levels": [{"charges": "+2/0", "above_valence_band_eV": 4.2, "below_conduction_band_eV": 1.28}, {"charges": "0/-1", "above_valence_band_eV": 4.85, "below_conduction_band_eV": 0.63}, {"charges": "-1/-2", "above_valence_band_eV": 5.26, "below_conduction_band_eV": 0.22}], "formation_energy_with_fermi_level_at_valence_band_top_eV": {"+2": -3.69, "+1": 0.81, "0": 4.71, "-1": 9.56, "-2": 14.82}, "formation_energy_with_fermi_level_in_mid_gap_eV": 1.79, "growth_for_these_energies": {"favours_the_defect": "most", "chemical_potentials_from_elements_at_0_K_eV": {"Zn": 0.0}, "in_equilibrium_with": ["elemental Zn"]}, "unpaired_electrons": {"+2": 0, "0": 0, "-1": 1, "-2": 0}, "capture_of_a_carrier": {"charge_before": 0, "captures": "hole", "zero_phonon_line_eV": 3.9, "relaxation_energy_eV": 1.27, "mean_phonon_energy_meV": null, "huang_rhys_factor": null, "classical_barrier_to_nonradiative_capture_eV": null, "emission_peak_if_radiative_eV": 2.63, "emission_width_at_300_K_eV": 0.69}}, "ground_state": {"method": "r²SCAN", "program": "our DFT code", "energy_above_hull_meV_per_atom": 0, "magnetic_order_without_4f_moments": "none"}, "notes_on_the_results": {"notes": ["Charges from +2 to −2 were calculated, in a supercell of 80 atoms whose images lie 10.6 Å apart. There, at one mean-value k-point, away from Γ, VASP relaxed 14 defect structures with PBEsol, and then, with r²SCAN, the best at each charge that the defect held. A relaxation stops, often at its first step in the second functional, once it is predicted to gain under 4 meV more in the first or 8 meV in the second, and that gain is counted. One that runs out of steps may have up to 50 meV left. The size correction (after Kumagai and Oba) uses a static permittivity of 12.8.", "With r²SCAN, VASP also relaxed the states that are stable or nearly so in a larger supercell, of 160 atoms whose images lie 15.0 Å apart, and corrected them likewise. That changed their energies by −0.01 eV at +2, −0.01 eV at +1, −0.03 eV at 0, −0.05 eV at −1 and −0.07 eV at −2. The results include those changes, while the structures, the relaxation that follows a capture and any other state's energy are the first cell's. Counting from the valence-band top, the first cell alone gave (+2/0) at 4.21 eV; (0/−1) at 4.87 eV; (−1/−2) at 5.29 eV.", "The level (+2/0) takes more than one electron at once (negative U), and there the charge +1 lies 0.30 eV higher.", "At a charge of +2, it has 4 O at 1.91 to 2.07 Å. At a charge of 0, it has 6 O at 2.45 to 2.50 Å and 6 Dy at 2.73 to 2.76 Å. At a charge of −1, with one unpaired electron and 64% of the atoms' spin on one Zn and six Dy, it has 6 O at 2.50 to 2.54 Å and 6 Dy at 2.71 Å. At a charge of −2, it has 2 O at 2.02 Å.", "At a charge of 0 the defect can capture a hole from the valence-band top, which frees 3.90 eV. The atoms then rearrange, by 32.7 amu^½ Å in mass-weighted distance, and give 1.27 eV to phonons, so the emission peaks at 2.63 eV. Of that relaxation, 0.32 eV is the correction for the cell's size, mostly for the ions' polarisation beyond it. The motion and its forces are only those within the cell. An atom moves by 1.5 Å or more, so that distance is too long if a like site lies nearer. By the forces that set off that motion, the phonons' mean energy is 51 meV, and so the Huang–Rhys factor is 25. That makes the band 0.60 eV wide at half its height in the cold, and 0.69 eV at 300 K. The two states' parabolas cross 1.4 eV up, which is the classical barrier to capture without light. Any error in HSE06's gap passes into these energies. This capture is at the level (+1/0), 3.90 eV above the valence-band top and 1.59 eV below the conduction-band bottom. That isn't among the levels above, since the state at a charge of +1 misses being stable by 0.30 eV where it comes nearest. In that state, with one unpaired electron and 32% of the atoms' spin on one Zn, it has 2 O at 1.92 Å. One pair of parabolas doesn't describe so long a move, so the phonons' energy, the Huang–Rhys factor and the barrier can't be trusted. The hole is taken from its band's edge, though by this method it first traps itself in this crystal, by 0.48 eV, which would lower the zero-phonon line by as much. In our tests in GaN, this method's emission peaks were 0.15 to 0.9 eV too low.", "That near the conduction-band bottom, and at so high a charge, (−1/−2) may not lie in the gap at all, given the error of the correction for the cell's size.", "With the Fermi level less than 1.85 eV above the valence-band top its energy is below zero, so it would form until it had pushed the Fermi level back.", "The level (−1/−2) lies inside r²SCAN's own conduction band, and would leave the gap if it moved with that edge to HSE06's. Each charge's spin was chosen at a k-point that splits degenerate levels, and in PBEsol unless another came close there, so a higher one may be the true one. Only its likeliest places were calculated, so a lower one may have been missed. Only the nearest neighbours are listed, so longer bonds may be left out. HSE06 often makes so wide a gap too narrow, by a few tenths of an eV or, in the widest, by over 2 eV, so levels may lie further from one edge or both than is given, and one just inside the true gap may be missed. The edges' error also passes into the formation energies of charged states, and of those with a shallow or localised carrier.", "The functionals r²SCAN, HSE06 and DD-RSH-CAM agree that this defect can turn positive (a donor level) or negative (an acceptor level), and that it is stable at a charge of +2, 0, −1 and −2. A level counts here however deep it is, and needn't dope the crystal. Of the levels that can be compared, (−1/−2) differs most: r²SCAN, HSE06 and DD-RSH-CAM put it 96%, 96% and 90% of the way up their gaps, and differ by 6% of the gap. These results aren't independent: each hybrid starts from r²SCAN's structures and spins and tries no other charge, and r²SCAN takes HSE06's band edges.", "Across a series of dopants between the atoms in this crystal, r²SCAN, HSE06 and DD-RSH-CAM mostly agree on the trend of the levels that all three give as values. Among 8 dopants, 32 pairs of those levels have the same charges and lie at least 5% of the gap apart in some functional, and all three put 27 of these pairs in the same order. That leaves out any level that one of them doesn't settle, on which they may agree less. On whether a dopant can turn positive, negative, both or neither anywhere in the gap, they agree for 7 of the 7 whose stable charges all three give.", "The remaining notes are on the crystal's structure and ground state.", "Only estimates put some other structures of this formula higher, so one may still be lower. They rest partly on a stored DFT result in VASP's r²SCAN+rVV10, shifted by a fit to the scale of our DFT code's r²SCAN, and partly on a structure that a learned potential relaxed, and DFT didn't."]}, "run_times": {"this_property": ["Our DFT code, r²SCAN single point (40 atoms, 3×3×3 k-mesh): 10 s on 4 vCPUs (AMD EPYC).", "Our DFT code, HSE06 single point with band energies (40 atoms, 2×2×2 k-mesh, bands at 2 k-points): 2.6 min on 16 vCPUs (AMD EPYC).", "Our DFT code, r²SCAN single point with band energies (40 atoms, 32 k-points, bands at 4 k-points): 18 s on 4 vCPUs (AMD EPYC).", "Our DFT code, r²SCAN DFPT Γ-point phonons, permittivity and Born charges with their ground state (40 atoms, 3×3×3 k-mesh): 9.3 min on 16 vCPUs (AMD EPYC).", "pydefect, finite-size charge corrections, 21 runs: 2 to 3 s each on 4 vCPUs (AMD EPYC), summing to 50 s.", "Its runs, timed or not, include those on the perfect crystal, and any on an element, but not those behind its hull of competing phases."]}}